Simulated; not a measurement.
{"formula": "La5O2NS4", "space_group": "C2/m", "property": "point defect", "of": {"defect": "O vacancy", "site": ["O", "4i", 0.4966, 0, 0.0857]}, "method": {"name": "r²SCAN supercell at one k-point, searched from several starting structures in PBEsol, corrected for its size, and set against HSE06's band edges", "program": "VASP 6.6.1, with our DFT code for the band edges and the permittivity, and pydefect 0.10.1 for the correction", "known_error": "Seven anion vacancies' levels were 0.6 eV from measured ones on average; formation energies were 0.5 eV off for Schottky and Frenkel pairs, nearly all in halides, and a like calculation of neutral oxygen vacancies was 0.8 eV off."}, "notes": ["The remaining notes are on the crystal's structure and ground state.", "The gap in r²SCAN is typically 20 to 30% too narrow, by our tests."], "caution": "Some of these results are doubtful; see the notes after them.", "structure": {"cell": {"a": 15.784, "b": 4.097, "c": 16.79, "beta": 101.04}, "sites": [["La", "4i", 0.0165, 0, 0.1673], ["La", "4i", 0.0778, 0, 0.5933], ["La", "4i", 0.2667, 0, 0.2064], ["La", "4i", 0.3592, 0, 0.5859], ["La", "4i", 0.3756, 0, 0.9755], ["O", "4i", 0.1379, 0, 0.0964], ["O", "4i", 0.4966, 0, 0.0857], ["N", "4i", 0.0728, 0, 0.4504], ["S", "4i", 0.1785, 0, 0.9005], ["S", "4i", 0.2869, 0, 0.4058], ["S", "4i", 0.3424, 0, 0.7567], ["S", "4i", 0.453, 0, 0.2836]], "relaxed_in": "r²SCAN", "starting_structure": "a calculated one from the Materials Project"}, "values": {"host_band_gap_eV": 2.27, "stable_charges": [2, 1, 0], "further_charges_may_be_stable": true, "transition_levels": [{"charges": "+2/+1", "above_valence_band_eV": 1.33, "below_conduction_band_eV": 0.95}, {"charges": "+1/0", "above_valence_band_eV": 2.13, "below_conduction_band_eV": 0.14}], "formation_energy_with_fermi_level_at_valence_band_top_eV": {"+2": -2.31, "+1": -0.99, "0": 1.15}, "formation_energy_with_fermi_level_in_mid_gap_eV": -0.04, "growth_for_these_energies": {"favours_the_defect": "most", "chemical_potentials_from_elements_at_0_K_eV": {"O": -5.37}, "in_equilibrium_with": ["solid La₂O₂S from the Materials Project", "solid LaS from the Materials Project", "solid La₄N₂S₃ from the Materials Project"]}, "opposite_growth": {"chemical_potentials_from_elements_at_0_K_eV": {"O": -4.73}, "in_equilibrium_with": ["N₂ gas at 1000 K and 1 bar", "solid La₂O₂S from the Materials Project", "solid La₂OS₂ from the Materials Project"], "adds_to_formation_energy_eV": 0.63}, "unpaired_electrons": {"+2": 0, "+1": 1, "0": 0}, "capture_of_a_carrier": {"charge_before": 1, "captures": "hole", "zero_phonon_line_eV": 1.33, "relaxation_energy_eV": 0.58, "mean_phonon_energy_meV": 34, "huang_rhys_factor": 17.2, "classical_barrier_to_nonradiative_capture_eV": 0.24, "emission_peak_if_radiative_eV": 0.75, "emission_width_at_300_K_eV": 0.44}}, "ground_state": {"method": "r²SCAN", "program": "our DFT code", "energy_above_hull_meV_per_atom": 3, "magnetic_order": "none"}, "notes_on_the_results": {"notes": ["Charges from +2 to 0 were calculated, in a supercell of 72 atoms whose images lie 10.0 Å apart. There, at one mean-value k-point, away from Γ, VASP relaxed six defect structures with PBEsol, and then, with r²SCAN, the best at each charge that the defect held. A relaxation stops, often at its first step in the second functional, once it is predicted to gain under 4 meV more in the first or 8 meV in the second, and that gain is counted. One that runs out of steps may have up to 50 meV left. The size correction (after Kumagai and Oba) uses a static permittivity of 19 to 21 by axis. Of two sites it is on the one that is lowest at a charge of +2, by 0.01 eV in PBEsol. Its other charges were started only there, and on another site its levels may differ.", "Aligned by the mean electrostatic potential, HSE06's valence-band top lies 0.40 eV below r²SCAN's, and its conduction-band bottom 0.16 eV above r²SCAN's, whose gap is 1.71 eV with the supercell's settings. Unless it is said below, a deep level stays put while those edges move, so its depth changes by that edge's shift.", "At a charge of +2, its 4 nearest La (at first 2.39 to 2.45 Å away) move about 0.25 Å outwards, and its nearest O (at first 2.90 Å away) moves about 0.35 Å inwards. At a charge of +1, with one unpaired electron and 81% of the atoms' spin on four La, its 4 nearest La (at first 2.39 to 2.45 Å away) move about 0.15 Å outwards, and its nearest O (at first 2.90 Å away) moves about 0.15 Å inwards. At a charge of 0, its 4 nearest La (at first 2.39 to 2.45 Å away) move about 0.15 Å outwards, and its nearest O (at first 2.90 Å away) moves about 0.1 Å inwards.", "These energies put the crystal 3 meV per atom above its competing phases of other formulas, which is within the functional's error, so it is taken as level with them, which narrows the chemical potentials' range or fixes them.", "At a charge of +1 the defect can capture a hole from the valence-band top, which frees 1.33 eV. The atoms then move, by 2.8 amu^½ Å in mass-weighted distance, and give 0.58 eV to phonons, so the emission peaks at 0.75 eV. Of that relaxation, 0.16 eV is the correction for the cell's size, mostly for the ions' polarisation beyond it. The motion and its forces are only those within the cell. By the forces that set off that motion, the phonons' mean energy is 34 meV, and so the Huang–Rhys factor is 17. That makes the band 0.33 eV wide at half its height in the cold, and 0.44 eV at 300 K. The two states' parabolas cross 0.24 eV up, which is the classical barrier to capture without light. Any error in HSE06's gap passes into these energies. Stiff modes rule the phonons' mean energy, so the Huang–Rhys factor is a lower bound. In our tests in GaN, this method's emission peaks were 0.15 to 0.9 eV too low.", "Much of the conduction-band bottom lies on La, whose 4f levels r²SCAN misplaces, so the defect's levels are less sure than usual. No run was made at a negative charge, since the search stops where PBEsol shows no level of the defect's own for more electrons, so such a state isn't ruled out.", "N₂ and O₂ are taken as no richer than at 1000 K and 1 bar, and all else is at 0 K. With the Fermi level less than 1.16 eV above the valence-band top its energy is below zero, so it would form until it had pushed the Fermi level back."]}, "run_times": {"this_property": ["Our DFT code, r²SCAN single point (24 atoms, 24 k-points): 19 s on 4 vCPUs (Intel Xeon).", "Our DFT code, HSE06 single point with band energies (24 atoms, 24 k-points, bands at 3 k-points): 4.4 min on 32 vCPUs (Intel Xeon).", "Our DFT code, r²SCAN single point with band energies (24 atoms, 40 k-points, bands at 4 k-points): 13 s on 16 vCPUs (Intel Xeon).", "Our DFT code, r²SCAN DFPT Γ-point phonons, permittivity and Born charges with their ground state (24 atoms, 40 k-points, 160-point k-mesh for the field's response in a reduced basis): 66 min on 16 vCPUs (AMD EPYC).", "pydefect, finite-size charge corrections, 8 runs: 1 to 3 s each on 4 vCPUs (AMD EPYC), summing to 16 s.", "Its runs, timed or not, include those on the perfect crystal, and any on an element, but not those behind its hull of competing phases."]}}